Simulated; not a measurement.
{"formula": "CdAsSe2Cl", "space_group": "C2/m", "property": "spin–orbit splittings at the band edges", "method": {"name": "r²SCAN with spin–orbit coupling", "program": "dft", "known_error": "In our tests on 11 semiconductors with no atom heavier than tellurium, r²SCAN's split-off energies were typically 5% under the measured ones (in Carrier and Wei, arXiv:cond-mat/0403409), while its gaps are usually too narrow, and its spin splittings have had only one test against measurement (Sakano et al., arXiv:1205.3005)."}, "notes": ["The bands, and so the gap, were made self-consistent with spin–orbit coupling, with no atom moved.", "The crystal has an inversion, which with time reversal keeps every level twofold, so no band's spins are split.", "Coordinates of k are in the reciprocal axes of the conventional cell.", "The remaining notes are on the crystal's structure and ground state.", "The gap in r²SCAN+rVV10 is typically 20 to 30% too narrow, by our tests."], "structure": {"cell": {"a": 13.348, "b": 3.844, "c": 9.756, "beta": 92.65}, "sites": [["Cd", "2a", 0, 0, 0], ["Cd", "2c", 0, 0, 0.5], ["As", "4i", 0.2842, 0, 0.3242], ["Se", "4i", 0.1009, 0, 0.7484], ["Se", "4i", 0.3539, 0, 0.558], ["Cl", "4i", 0.385, 0, 0.9023]], "relaxed_in": "r²SCAN+rVV10", "starting_structure": "a guess, made by putting other elements into a structure that a learned potential had relaxed, and scaling its cell"}, "values": {"r²SCAN_gap_without_the_coupling_eV": 1.14, "r²SCAN_gap_with_the_coupling_eV": 1.11, "valence_top_at": "zone-boundary point k = (1, 0, 0)", "conduction_bottom_at": "zone-boundary point k = (1, 0, 0)", "valence_spin_splitting_meV": 0, "valence_spin_splitting_coefficient_α_eV_Å": 0, "conduction_spin_splitting_meV": 0, "conduction_spin_splitting_coefficient_α_eV_Å": 0}, "ground_state": {"method": "r²SCAN+rVV10", "program": "dft", "energy_above_hull_meV_per_atom": 51, "magnetic_order": "none"}, "notes_on_the_results": {"notes": ["Without the coupling, neither edge is a threefold level that lies clear of the other bands, so no split-off energy is given."]}, "run_times": {"this_property": ["r²SCAN single point, 2 runs (10 atoms): 14 s (40 k-points) and 34 s (160 k-points) on 4 vCPUs (Intel Xeon).", "r²SCAN single point with band energies (10 atoms, 40 k-points, bands at 98 k-points): 13 s on 16 vCPUs (Intel Xeon).", "r²SCAN single point with band energies, 2 runs (10 atoms, 40 k-points): 10 s (bands at 35 k-points) and 18 s (bands at 10 k-points) on 4 vCPUs.", "r²SCAN+SOC single point with band energies (10 atoms, 40 k-points, with a search for the band edges over many further k-points): 23 s on 16 vCPUs (Intel Xeon).", "Together these used 15 vCPU-minutes."]}}